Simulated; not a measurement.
{"material": "amorphous SiO₂/largely crystalline HfO₂ with an oxide layer of 75% Ti and 25% In", "family": "dipole layers between amorphous silica and largely crystalline hafnia", "design": {"dopant": "In", "codopant": "Ti", "share": 75}, "added_cations_1e14_per_cm2": {"In": 1.81, "Ti": 5.44}, "method": "Learned potentials made this structure. NEP89 quenched the two films, and PET-MAD relaxed them, and then, with every mass set to 25 u, melted the middle of the stack at 5000 K, held it at 3200 K for 4.5 ps, cooled it to 1400 K in 9 ps and then to 100 K, and relaxed it. r²SCAN at 500 eV (PAW, Γ point, dipole correction) then relaxed it for up to 12 steps, towards 0.12 eV/Å. Atoms tagged 0 stayed where the potentials put them, and those tagged 2 moved as one body. The undoped stacks' and crystalline oxides' values were calculated beforehand in the DFT code, with the same PAW files. A threshold shift is the vacuum step of a blank, which is the same stack with a layer of HfO₂, less this stack's.", "check_against_measurements": "This method missed its check: for six elements, differences between mean shifts were 0.32 V off, where 0.25 was allowed and predicting no change gives 0.44. That supports a large change's direction, and not its size. The other quantities are unchecked. No measured shift was compared for In. Measured with Ti alone, in other stacks: about +0.25 V for 1 nm of its oxide (Maeng et al., Applied Physics Letters 96, 082905, 2010).", "limits": "There is no silicon channel, gate metal or fixed charge, and the layer was put at the interface by hand. The potentials have no explicit long-range electrostatics. PET-MAD's energies favour large dipoles more than r²SCAN's do, so it probably exaggerates differences between layers. The slab's free faces can set its gap. The melt's height is fixed by an assumed volume for each oxide, which the added thickness mostly repeats.", "note": "This is one small glass. Its step scatters from glass to glass by 0.6 to 1.2 V, depending on the layer, so only the mean of many is a prediction. A state's shares are as the DFT code divides it among the atoms, and another division would give other shares.", "zero_of_the_shifts": "The blank only adds HfO₂ to HfO₂, which should shift nothing, yet its vacuum step lies 0.26 ± 0.05 V from that of the stack with no layer, for an unknown cause. So the zero of these shifts is unsure by about that much, and those from the blank were mostly more negative than the measured ones. This layer's mean shift is negative from the blank and positive from the stack with no layer, so the calculation doesn't show which way it moves a threshold.", "threshold_shift_of_all_cells_V": {"mean": -0.133, "standard_error": 0.06, "cells": 127, "mean_from_the_stack_with_no_layer": 0.128}, "r2SCAN": {"vacuum_step_hafnia_less_silica_eV": -1.248, "slab_gap_eV": 2.749, "highest_filled_state_shares": {"O": 0.94, "Si": 0.0, "Hf": 0.06, "Ti": 0.0, "In": 0.0}, "lowest_empty_state_shares": {"O": 0.2, "Si": 0.0, "Hf": 0.03, "Ti": 0.77, "In": 0.0}, "threshold_shift_V": -0.543, "largest_force_left_eV_per_angstrom": 0.066, "dopants": {"In": {"effective_coordination_number": 4.07, "oxygen_bond_angstrom": 2.058, "share_of_its_oxygens_on_Si": 0.44, "share_of_its_oxygens_on_Hf": 0.33}, "Ti": {"effective_coordination_number": 4.46, "oxygen_bond_angstrom": 1.876, "share_of_its_oxygens_on_Si": 0.14, "share_of_its_oxygens_on_Hf": 0.62}}, "Si_O_Si_bridges": 44, "oxygens_on_one_Si": 8, "O_O_bonds": 0}, "structure_from_the_learned_potentials": {"cell_angstrom": [10.5, 10.5, 29.0], "elements": "O O Si O Si O Si O O O O Si O Si O O Si O O O O O O Si O O O O Si O O O Si Si Si O O Si O O Si O Si O O Si Si O O Si O Si Si O Si Si O O O O O O O O O O O Si O O Si Si Hf O O Hf O Hf Hf O O O O O O Hf O Hf O O O O O Hf Hf O Hf Hf O O Hf Hf O O Hf Hf Hf O O Hf O Hf O O O O O O Hf Hf O O O Hf O Hf O O O O O O O O O O O O Hf O O O Hf Hf Ti O Ti O O O O In O O Ti Ti O O In O Ti O O O O Ti O", "tags": "11100011000100101010111111001111011110100100110001010000101110011011010122222211221222221121222212211121121121211122221212121121112111112112112111111111111111111111111", "positions_angstrom": [[7.441, 4.33, 10.637], [3.363, 5.849, 10.058], [0.52, 6.294, 10.922], [10.055, 2.446, 9.025], [4.059, 4.326, 6.075], [10.076, 6.903, 7.867], [3.269, 6.573, 11.525], [6.39, 2.056, 10.113], [9.13, 8.247, 5.988], [6.52, 6.773, 7.83], [8.006, 0.011, 5.92], [4.593, 9.078, 10.61], [5.602, 4.932, 6.009], [1.937, 6.441, 5.767], [1.09, 7.373, 9.824], [5.473, 0.71, 6.658], [4.77, 5.87, 14.187], [7.048, 4.171, 8.062], [8.274, 9.034, 12.0], [9.766, 10.467, 7.773], [8.829, 0.437, 10.221], [5.6, 8.021, 9.96], [3.766, 9.746, 9.392], [3.051, 0.692, 9.446], [4.913, 3.978, 9.626], [9.72, 6.855, 11.665], [3.003, 5.303, 5.229], [2.064, 6.485, 7.393], [8.887, 10.481, 11.747], [3.835, 2.766, 14.749], [2.119, 3.541, 9.448], [4.286, 6.007, 12.652], [3.913, 1.186, 6.502], [8.264, 7.538, 11.416], [6.498, 3.632, 9.554], [5.398, 10.307, 11.361], [1.742, 6.237, 11.998], [9.46, 9.825, 6.283], [1.074, 3.515, 19.514], [7.665, 1.368, 8.115], [1.809, 9.397, 6.025], [8.095, 7.669, 9.792], [6.841, 5.403, 7.007], [6.835, 9.361, 8.034], [9.678, 1.19, 18.076], [0.585, 3.329, 9.995], [6.793, 7.977, 8.889], [0.389, 10.054, 5.499], [3.007, 0.001, 5.792], [5.249, 2.808, 14.012], [3.948, 2.685, 5.783], [3.454, 4.472, 9.169], [1.074, 7.456, 8.228], [0.328, 6.162, 5.462], [9.141, 1.09, 8.789], [9.542, 6.713, 6.34], [1.976, 0.912, 13.1], [3.537, 4.511, 7.556], [3.828, 1.647, 10.493], [5.306, 2.295, 12.501], [0.098, 4.853, 10.281], [3.166, 1.264, 7.947], [1.465, 8.93, 7.588], [0.629, 2.533, 11.424], [3.577, 8.175, 11.49], [2.218, 7.992, 5.263], [10.471, 10.458, 12.125], [5.295, 1.437, 11.125], [8.254, 5.712, 6.227], [1.629, 0.516, 10.214], [6.946, 0.243, 7.164], [1.153, 1.015, 11.712], [9.845, 8.73, 23.333], [2.841, 2.233, 21.765], [8.09, 4.637, 23.76], [8.094, 0.823, 22.245], [9.839, 2.235, 21.762], [4.592, 0.823, 22.248], [6.176, 2.6, 19.664], [9.11, 4.242, 13.748], [2.842, 7.481, 21.748], [1.093, 9.875, 23.765], [8.014, 8.878, 20.041], [8.096, 9.879, 23.766], [9.843, 4.954, 21.945], [6.344, 8.732, 23.337], [6.342, 10.208, 21.956], [1.095, 6.068, 22.228], [8.081, 1.148, 20.202], [6.639, 1.28, 17.971], [4.59, 9.878, 23.771], [9.65, 6.515, 18.079], [9.848, 7.481, 21.745], [2.844, 3.486, 23.346], [6.342, 3.49, 23.341], [8.091, 2.193, 23.717], [2.746, 2.564, 16.366], [9.841, 3.487, 23.344], [9.844, 10.208, 21.95], [6.989, 9.773, 15.348], [2.804, 7.72, 19.59], [7.879, 5.242, 18.295], [4.594, 2.191, 23.721], [5.014, 0.908, 20.008], [6.285, 7.748, 19.599], [1.093, 0.822, 22.244], [9.977, 2.438, 19.713], [8.008, 6.317, 20.09], [1.093, 7.432, 23.704], [9.667, 7.736, 19.7], [1.093, 4.631, 23.762], [1.146, 10.317, 14.616], [2.809, 4.306, 17.561], [4.286, 6.247, 20.011], [6.343, 4.954, 21.94], [8.096, 7.439, 23.699], [6.338, 2.234, 21.761], [2.845, 4.951, 21.948], [2.821, 4.473, 19.652], [8.094, 6.072, 22.226], [3.972, 1.565, 17.443], [4.594, 4.635, 23.762], [8.285, 3.631, 19.505], [2.843, 8.73, 23.336], [0.967, 8.687, 19.616], [8.078, 10.45, 18.656], [1.089, 2.188, 23.718], [4.506, 3.552, 19.97], [1.487, 6.14, 20.076], [6.402, 2.01, 14.811], [6.345, 7.484, 21.747], [6.538, 9.244, 18.052], [0.849, 0.836, 20.014], [9.655, 10.028, 14.65], [8.295, 7.607, 15.933], [1.089, 3.848, 15.699], [4.596, 7.438, 23.699], [2.78, 9.672, 18.084], [4.764, 10.426, 18.278], [2.843, 10.206, 21.952], [2.623, 6.996, 17.486], [8.933, 1.997, 15.472], [4.593, 6.07, 22.227], [0.796, 10.312, 18.251], [6.474, 8.187, 16.126], [9.54, 9.112, 18.059], [9.742, 3.689, 15.284], [4.651, 8.952, 16.547], [0.873, 9.0, 16.489], [6.291, 3.96, 17.96], [3.415, 5.665, 15.09], [7.121, 2.749, 16.552], [2.585, 8.972, 14.692], [8.089, 0.936, 12.787], [8.149, 0.488, 14.568], [2.045, 5.539, 16.264], [1.477, 0.998, 16.226], [4.562, 8.793, 19.666], [7.562, 4.788, 12.571], [5.684, 6.983, 14.91], [9.932, 7.648, 16.581], [8.651, 4.377, 16.578], [0.543, 6.436, 15.733], [7.185, 6.73, 12.264], [6.551, 6.75, 17.873], [2.875, 8.573, 16.446], [5.73, 4.445, 14.022]]}, "structure_after_r2SCAN": {"cell_angstrom": [10.5, 10.5, 29.0], "elements": "O O Si O Si O Si O O O O Si O Si O O Si O O O O O O Si O O O O Si O O O Si Si Si O O Si O O Si O Si O O Si Si O O Si O Si Si O Si Si O O O O O O O O O O O Si O O Si Si Hf O O Hf O Hf Hf O O O O O O Hf O Hf O O O O O Hf Hf O Hf Hf O O Hf Hf O O Hf Hf Hf O O Hf O Hf O O O O O O Hf Hf O O O Hf O Hf O O O O O O O O O O O O Hf O O O Hf Hf Ti O Ti O O O O In O O Ti Ti O O In O Ti O O O O Ti O", "tags": "11100011000100101010111111001111011110100100110001010000101110011011010122222211221222221121222212211121121121211122221212121121112111112112112111111111111111111111111", "positions_angstrom": [[7.459, 4.279, 10.606], [3.333, 5.876, 9.996], [0.517, 6.29, 10.914], [10.055, 2.446, 9.025], [4.059, 4.326, 6.075], [10.076, 6.903, 7.867], [3.26, 6.564, 11.476], [6.354, 2.034, 10.036], [9.13, 8.247, 5.988], [6.52, 6.773, 7.83], [8.006, 0.011, 5.92], [4.585, 9.067, 10.6], [5.602, 4.932, 6.009], [1.937, 6.441, 5.767], [1.074, 7.387, 9.825], [5.473, 0.71, 6.658], [4.773, 5.838, 14.077], [7.048, 4.171, 8.062], [8.314, 9.026, 12.005], [9.766, 10.467, 7.773], [8.876, 0.408, 10.211], [5.596, 8.014, 9.954], [3.753, 9.726, 9.379], [3.031, 0.666, 9.428], [4.904, 3.996, 9.642], [9.724, 6.848, 11.67], [3.003, 5.303, 5.229], [2.064, 6.485, 7.393], [8.909, 10.476, 11.74], [3.79, 2.777, 14.597], [2.115, 3.544, 9.439], [4.317, 5.946, 12.533], [3.913, 1.186, 6.502], [8.275, 7.536, 11.403], [6.481, 3.623, 9.534], [5.386, 10.302, 11.34], [1.747, 6.218, 11.978], [9.46, 9.825, 6.283], [1.051, 3.446, 19.342], [7.665, 1.368, 8.115], [1.809, 9.397, 6.025], [8.104, 7.69, 9.784], [6.841, 5.403, 7.007], [6.835, 9.361, 8.034], [9.658, 1.145, 17.893], [0.582, 3.338, 9.982], [6.793, 7.977, 8.889], [0.389, 10.054, 5.499], [3.007, 0.001, 5.792], [5.229, 2.798, 13.921], [3.948, 2.685, 5.783], [3.447, 4.474, 9.162], [1.074, 7.456, 8.228], [0.328, 6.162, 5.462], [9.141, 1.09, 8.789], [9.542, 6.713, 6.34], [2.053, 0.905, 13.026], [3.537, 4.511, 7.556], [3.799, 1.624, 10.475], [5.32, 2.335, 12.402], [0.092, 4.86, 10.26], [3.166, 1.264, 7.947], [1.465, 8.93, 7.588], [0.64, 2.542, 11.41], [3.563, 8.167, 11.476], [2.218, 7.992, 5.263], [10.496, 10.491, 12.168], [5.282, 1.425, 11.072], [8.254, 5.712, 6.227], [1.598, 0.505, 10.176], [6.946, 0.243, 7.164], [1.184, 1.033, 11.678], [9.815, 8.661, 23.149], [2.811, 2.164, 21.581], [8.06, 4.568, 23.576], [8.064, 0.753, 22.061], [9.81, 2.166, 21.578], [4.562, 0.753, 22.064], [6.144, 2.543, 19.497], [9.14, 4.215, 13.617], [2.812, 7.411, 21.564], [1.063, 9.805, 23.581], [7.992, 8.83, 19.861], [8.066, 9.81, 23.582], [9.814, 4.884, 21.762], [6.314, 8.662, 23.153], [6.312, 10.138, 21.772], [1.065, 5.999, 22.044], [8.054, 1.086, 20.016], [6.61, 1.23, 17.795], [4.56, 9.809, 23.587], [9.629, 6.473, 17.902], [9.818, 7.412, 21.562], [2.814, 3.417, 23.162], [6.313, 3.42, 23.157], [8.061, 2.124, 23.533], [2.712, 2.512, 16.2], [9.812, 3.418, 23.16], [9.815, 10.138, 21.766], [6.945, 9.758, 15.278], [2.771, 7.661, 19.415], [7.86, 5.203, 18.128], [4.564, 2.122, 23.538], [4.985, 0.843, 19.822], [6.257, 7.702, 19.43], [1.063, 0.752, 22.06], [9.948, 2.378, 19.534], [7.974, 6.266, 19.909], [1.063, 7.363, 23.52], [9.645, 7.689, 19.521], [1.064, 4.562, 23.578], [1.092, 10.26, 14.44], [2.78, 4.248, 17.395], [4.242, 6.178, 19.829], [6.313, 4.885, 21.756], [8.066, 7.369, 23.515], [6.308, 2.164, 21.577], [2.815, 4.882, 21.764], [2.799, 4.407, 19.483], [8.064, 6.002, 22.042], [3.941, 1.513, 17.263], [4.565, 4.566, 23.578], [8.277, 3.578, 19.31], [2.813, 8.66, 23.152], [0.946, 8.632, 19.431], [8.052, 10.399, 18.468], [1.059, 2.119, 23.534], [4.485, 3.49, 19.816], [1.454, 6.076, 19.898], [6.341, 1.96, 14.72], [6.315, 7.415, 21.563], [6.503, 9.187, 17.895], [0.811, 0.768, 19.832], [9.584, 10.002, 14.589], [8.264, 7.574, 15.779], [1.074, 3.808, 15.549], [4.567, 7.368, 23.515], [2.747, 9.629, 17.882], [4.724, 10.371, 18.1], [2.813, 10.136, 21.768], [2.576, 6.948, 17.331], [8.891, 1.981, 15.36], [4.564, 6.001, 22.043], [0.767, 10.263, 18.071], [6.449, 8.141, 16.02], [9.52, 9.058, 17.884], [9.736, 3.653, 15.154], [4.617, 8.875, 16.388], [0.844, 8.959, 16.298], [6.256, 3.935, 17.814], [3.409, 5.656, 14.955], [7.109, 2.726, 16.424], [2.548, 8.919, 14.516], [8.071, 0.95, 12.716], [8.092, 0.46, 14.494], [2.024, 5.488, 16.112], [1.439, 0.953, 16.031], [4.522, 8.731, 19.483], [7.546, 4.783, 12.522], [5.687, 6.96, 14.766], [9.911, 7.61, 16.4], [8.636, 4.378, 16.409], [0.528, 6.391, 15.57], [7.176, 6.723, 12.215], [6.527, 6.709, 17.695], [2.847, 8.516, 16.26], [5.735, 4.425, 13.966]]}, "run_times": ["melt and quench of 2 cells with the learned potential PET-MAD, 64 runs (167 atoms): 2,274 to 6,223 s each on 4 vCPUs (AMD EPYC, Intel Xeon).", "r²SCAN relaxation, 128 runs (167 atoms): 106 to 886 s each on 16 vCPUs (AMD EPYC, Intel Xeon).", "HSE06 single point, 4 runs (167 atoms): 436 to 831 s each on 16 vCPUs (AMD EPYC, Intel Xeon)."]}